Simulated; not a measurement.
{"material": "amorphous SiO₂/largely crystalline HfO₂ with an oxide layer of 75% Zr and 25% Ti", "family": "dipole layers between amorphous silica and largely crystalline hafnia", "design": {"dopant": "Zr", "codopant": "Ti", "share": 25}, "added_cations_1e14_per_cm2": {"Ti": 1.81, "Zr": 5.44}, "method": "Learned potentials made this structure. NEP89 quenched the two films, and PET-MAD relaxed them, and then, with every mass set to 25 u, melted the middle of the stack at 5000 K, held it at 3200 K for 4.5 ps, cooled it to 1400 K in 9 ps and then to 100 K, and relaxed it. r²SCAN at 500 eV (PAW, Γ point, dipole correction) then relaxed it for up to 12 steps, towards 0.12 eV/Å. Atoms tagged 0 stayed where the potentials put them, and those tagged 2 moved as one body. The undoped stacks' and crystalline oxides' values were calculated beforehand in the DFT code, with the same PAW files. A threshold shift is the vacuum step of a blank, which is the same stack with a layer of HfO₂, less this stack's.", "check_against_measurements": "This method missed its check: for six elements, differences between mean shifts were 0.32 V off, where 0.25 was allowed and predicting no change gives 0.44. That supports a large change's direction, and not its size. The other quantities are unchecked. Measured with Ti alone, in other stacks: about +0.25 V for 1 nm of its oxide (Maeng et al., Applied Physics Letters 96, 082905, 2010). No measured shift was compared for Zr.", "limits": "There is no silicon channel, gate metal or fixed charge, and the layer was put at the interface by hand. The potentials have no explicit long-range electrostatics. PET-MAD's energies favour large dipoles more than r²SCAN's do, so it probably exaggerates differences between layers. The slab's free faces can set its gap. The melt's height is fixed by an assumed volume for each oxide, which the added thickness mostly repeats.", "note": "This is one small glass. Its step scatters from glass to glass by 0.6 to 1.2 V, depending on the layer, so only the mean of many is a prediction. A state's shares are as the DFT code divides it among the atoms, and another division would give other shares.", "zero_of_the_shifts": "The blank only adds HfO₂ to HfO₂, which should shift nothing, yet its vacuum step lies 0.26 ± 0.05 V from that of the stack with no layer, for an unknown cause. So the zero of these shifts is unsure by about that much, and those from the blank were mostly more negative than the measured ones. This layer's mean shift is negative from the blank and positive from the stack with no layer, so the calculation doesn't show which way it moves a threshold.", "threshold_shift_of_all_cells_V": {"mean": -0.047, "standard_error": 0.061, "cells": 127, "mean_from_the_stack_with_no_layer": 0.218}, "r2SCAN": {"vacuum_step_hafnia_less_silica_eV": -1.922, "slab_gap_eV": 3.3, "highest_filled_state_shares": {"O": 0.94, "Si": 0.0, "Hf": 0.02, "Zr": 0.04, "Ti": 0.0}, "lowest_empty_state_shares": {"O": 0.23, "Si": 0.0, "Hf": 0.02, "Zr": 0.05, "Ti": 0.71}, "threshold_shift_V": 0.402, "largest_force_left_eV_per_angstrom": 0.073, "dopants": {"Ti": {"effective_coordination_number": 3.91, "oxygen_bond_angstrom": 1.829, "share_of_its_oxygens_on_Si": 0.0, "share_of_its_oxygens_on_Hf": 0.56}, "Zr": {"effective_coordination_number": 4.77, "oxygen_bond_angstrom": 2.038, "share_of_its_oxygens_on_Si": 0.12, "share_of_its_oxygens_on_Hf": 0.69}}, "Si_O_Si_bridges": 46, "oxygens_on_one_Si": 4, "O_O_bonds": 0}, "structure_from_the_learned_potentials": {"cell_angstrom": [10.5, 10.5, 29.0], "elements": "O Si O Si O O O Si O O Si Si O O Si Si O Si O Si O O O O O O Si O O Si Si O Si O O O O O O O O O Si O Si Si Si Si O O O O O O O O Si Si O O O O Si Si O O Si O O O O Si O O Hf O Hf O O O O O O O Hf Hf O Hf O O O O O O O O O O O Hf O Hf O O O Hf Hf O Hf O Hf O O O O Hf O O O O O Hf Hf Hf O Hf O Hf O O O O O Hf Hf O Hf Hf Hf O Hf O Hf O O Zr O O O O Zr O O O O Zr Ti O Zr O O Ti O O Zr O O Zr", "tags": "100110101110011100010110001110011100100000011001011110001000101100111110121121111111111222122111222222212111222122212121222111112221211222211122111111111111111111111111", "positions_angstrom": [[5.498, 1.094, 11.755], [8.084, 5.656, 6.494], [2.458, 1.23, 7.69], [0.851, 1.715, 11.71], [4.042, 6.093, 9.813], [4.621, 7.228, 5.399], [2.563, 3.193, 9.692], [8.967, 0.831, 7.078], [3.964, 7.24, 12.126], [5.76, 8.041, 10.24], [3.046, 3.521, 11.199], [7.81, 8.662, 6.695], [7.625, 8.585, 8.328], [6.491, 6.472, 12.234], [3.07, 6.385, 11.087], [6.61, 9.188, 9.481], [8.011, 5.58, 8.122], [2.859, 3.557, 5.661], [8.404, 7.239, 6.167], [8.112, 6.436, 12.037], [5.014, 1.647, 7.136], [8.798, 7.626, 12.846], [10.013, 2.643, 11.831], [6.356, 9.006, 6.063], [0.539, 3.223, 7.858], [4.599, 8.04, 7.862], [5.889, 2.497, 11.057], [8.397, 6.7, 10.465], [8.723, 4.971, 12.448], [5.016, 5.669, 5.813], [3.93, 6.607, 8.288], [7.278, 10.024, 10.754], [1.226, 7.394, 9.09], [2.589, 4.987, 11.701], [9.648, 1.973, 6.129], [4.716, 5.544, 7.391], [0.984, 1.03, 10.22], [10.43, 6.488, 8.846], [6.643, 5.344, 5.729], [5.637, 10.237, 8.652], [2.336, 6.854, 8.046], [2.965, 3.714, 7.272], [6.07, 1.26, 8.284], [7.369, 2.997, 11.481], [5.498, 7.675, 11.809], [10.417, 3.417, 6.34], [4.815, 8.59, 6.333], [0.078, 9.576, 12.636], [9.85, 0.458, 8.372], [10.06, 9.593, 11.049], [7.206, 0.397, 13.542], [2.201, 2.499, 12.11], [1.774, 7.186, 10.595], [3.967, 4.629, 5.066], [7.546, 1.38, 7.636], [0.984, 8.976, 8.938], [6.499, 10.388, 12.192], [3.644, 0.997, 6.548], [3.87, 9.921, 6.118], [9.304, 4.615, 6.109], [4.651, 3.477, 11.394], [1.226, 3.705, 5.357], [9.056, 5.768, 9.331], [8.841, 3.686, 11.443], [8.76, 9.914, 6.29], [3.258, 1.998, 5.301], [0.169, 10.236, 9.616], [5.732, 9.032, 12.64], [5.934, 2.322, 9.461], [9.253, 4.291, 9.989], [1.149, 8.412, 12.969], [2.073, 2.758, 8.224], [4.909, 4.591, 16.508], [3.287, 9.137, 22.112], [6.645, 1.257, 15.258], [6.867, 5.122, 18.099], [1.535, 8.023, 22.398], [1.594, 7.776, 20.239], [8.736, 8.974, 16.439], [3.317, 2.502, 18.251], [8.586, 7.763, 20.273], [2.872, 6.442, 15.22], [6.737, 2.582, 18.288], [3.206, 10.284, 17.902], [1.528, 9.005, 18.399], [6.76, 6.506, 19.781], [4.977, 7.713, 20.216], [10.286, 0.11, 23.501], [8.534, 4.208, 23.927], [5.033, 4.207, 23.934], [10.307, 2.617, 18.402], [8.537, 1.402, 23.876], [1.537, 9.462, 23.924], [10.368, 5.162, 18.179], [3.108, 7.622, 18.104], [1.161, 9.003, 16.313], [10.284, 9.137, 22.111], [8.534, 9.459, 23.926], [5.035, 6.65, 23.877], [3.286, 5.357, 23.503], [10.282, 1.36, 21.916], [3.287, 0.106, 23.503], [1.532, 6.651, 23.87], [8.549, 5.262, 19.994], [1.531, 1.403, 23.873], [10.311, 1.16, 19.758], [1.584, 3.774, 18.566], [1.39, 4.048, 16.484], [6.785, 0.108, 23.503], [3.288, 3.888, 22.112], [8.533, 2.772, 22.401], [8.528, 2.5, 20.266], [6.781, 3.888, 22.113], [3.287, 1.36, 21.921], [5.036, 9.458, 23.93], [10.094, 0.166, 15.944], [6.78, 6.611, 21.921], [6.87, 8.068, 18.442], [6.783, 9.139, 22.111], [1.575, 10.469, 19.876], [10.285, 6.61, 21.916], [8.534, 8.023, 22.4], [6.784, 5.356, 23.505], [3.29, 6.458, 19.847], [1.581, 2.455, 20.232], [10.329, 6.395, 19.872], [5.088, 5.223, 19.946], [8.688, 8.942, 18.46], [1.538, 4.209, 23.926], [3.286, 6.611, 21.919], [5.038, 1.401, 23.879], [7.476, 6.455, 15.04], [8.536, 6.648, 23.87], [3.337, 1.078, 19.72], [5.023, 3.835, 18.498], [10.286, 3.886, 22.111], [5.035, 8.02, 22.402], [1.537, 2.772, 22.399], [10.286, 5.357, 23.5], [1.534, 5.205, 20.064], [6.72, 1.246, 19.834], [8.798, 4.176, 16.463], [5.034, 2.77, 22.403], [6.784, 1.362, 21.919], [3.244, 5.092, 18.259], [2.068, 8.187, 14.72], [10.329, 10.37, 18.076], [0.009, 6.557, 15.311], [5.898, 10.304, 16.73], [5.164, 10.498, 19.564], [6.875, 4.802, 15.869], [8.366, 0.052, 19.646], [10.339, 7.773, 18.396], [1.25, 1.235, 15.77], [5.136, 7.354, 16.609], [5.087, 9.001, 17.864], [3.845, 6.165, 16.669], [3.404, 9.593, 14.866], [3.159, 0.711, 15.968], [9.736, 9.638, 14.094], [8.485, 1.235, 16.089], [10.452, 5.001, 16.307], [4.648, 1.742, 15.365], [0.782, 0.54, 12.793], [8.942, 7.723, 14.85], [6.84, 3.2, 14.828], [4.992, 2.5, 20.254], [8.539, 3.808, 18.583]]}, "structure_after_r2SCAN": {"cell_angstrom": [10.5, 10.5, 29.0], "elements": "O Si O Si O O O Si O O Si Si O O Si Si O Si O Si O O O O O O Si O O Si Si O Si O O O O O O O O O Si O Si Si Si Si O O O O O O O O Si Si O O O O Si Si O O Si O O O O Si O O Hf O Hf O O O O O O O Hf Hf O Hf O O O O O O O O O O O Hf O Hf O O O Hf Hf O Hf O Hf O O O O Hf O O O O O Hf Hf Hf O Hf O Hf O O O O O Hf Hf O Hf Hf Hf O Hf O Hf O O Zr O O O O Zr O O O O Zr Ti O Zr O O Ti O O Zr O O Zr", "tags": "100110101110011100010110001110011100100000011001011110001000101100111110121121111111111222122111222222212111222122212121222111112221211222211122111111111111111111111111", "positions_angstrom": [[5.6, 1.095, 11.808], [8.084, 5.656, 6.494], [2.458, 1.23, 7.69], [0.893, 1.714, 11.69], [4.071, 6.099, 9.813], [4.621, 7.228, 5.399], [2.582, 3.208, 9.685], [8.967, 0.831, 7.078], [3.988, 7.256, 12.136], [5.768, 8.044, 10.247], [3.086, 3.525, 11.191], [7.81, 8.662, 6.695], [7.625, 8.585, 8.328], [6.538, 6.512, 12.286], [3.1, 6.391, 11.078], [6.609, 9.184, 9.465], [8.011, 5.58, 8.122], [2.859, 3.557, 5.661], [8.404, 7.239, 6.167], [8.152, 6.43, 12.029], [5.014, 1.647, 7.136], [8.945, 7.606, 12.757], [10.053, 2.632, 11.846], [6.356, 9.006, 6.063], [0.539, 3.223, 7.858], [4.599, 8.04, 7.862], [5.93, 2.489, 11.066], [8.359, 6.662, 10.444], [8.753, 4.96, 12.436], [5.016, 5.669, 5.813], [3.93, 6.607, 8.288], [7.332, 10.014, 10.7], [1.226, 7.394, 9.087], [2.635, 4.993, 11.703], [9.648, 1.973, 6.129], [4.716, 5.544, 7.391], [1.003, 1.049, 10.188], [10.43, 6.488, 8.846], [6.643, 5.344, 5.729], [5.637, 10.237, 8.652], [2.336, 6.854, 8.046], [2.965, 3.714, 7.272], [6.07, 1.26, 8.284], [7.416, 2.997, 11.444], [5.538, 7.697, 11.821], [10.417, 3.417, 6.34], [4.815, 8.59, 6.333], [0.205, 9.544, 12.578], [9.85, 0.458, 8.372], [10.111, 9.59, 11.029], [7.472, 0.312, 13.431], [2.239, 2.501, 12.094], [1.8, 7.18, 10.583], [3.967, 4.629, 5.066], [7.546, 1.38, 7.636], [0.984, 8.976, 8.938], [6.615, 10.374, 12.156], [3.644, 0.997, 6.548], [3.87, 9.921, 6.118], [9.304, 4.615, 6.109], [4.686, 3.464, 11.405], [1.226, 3.705, 5.357], [9.063, 5.752, 9.324], [8.885, 3.676, 11.43], [8.76, 9.914, 6.29], [3.258, 1.998, 5.301], [0.187, 10.247, 9.598], [5.791, 9.059, 12.626], [5.925, 2.303, 9.473], [9.308, 4.284, 9.982], [1.284, 8.38, 12.911], [2.073, 2.758, 8.224], [5.347, 4.432, 16.333], [3.739, 8.962, 21.923], [7.043, 1.117, 15.192], [7.317, 4.947, 17.922], [1.986, 7.848, 22.208], [2.041, 7.605, 20.057], [9.159, 8.797, 16.33], [3.751, 2.326, 18.071], [9.041, 7.58, 20.1], [3.29, 6.32, 15.038], [7.168, 2.408, 18.083], [3.645, 10.098, 17.742], [1.959, 8.832, 18.213], [7.214, 6.307, 19.592], [5.409, 7.551, 20.012], [10.737, -0.065, 23.311], [8.986, 4.032, 23.737], [5.485, 4.032, 23.744], [10.758, 2.439, 18.214], [8.988, 1.226, 23.686], [1.989, 9.286, 23.735], [10.804, 4.984, 17.991], [3.529, 7.446, 17.92], [1.575, 8.841, 16.124], [10.736, 8.962, 21.922], [8.985, 9.284, 23.737], [5.486, 6.475, 23.687], [3.738, 5.182, 23.313], [10.734, 1.185, 21.726], [3.739, -0.069, 23.314], [1.984, 6.476, 23.68], [9.001, 5.082, 19.811], [1.983, 1.228, 23.683], [10.753, 0.996, 19.577], [2.026, 3.608, 18.37], [1.848, 3.913, 16.299], [7.237, -0.067, 23.313], [3.739, 3.712, 21.922], [8.985, 2.597, 22.211], [8.967, 2.342, 20.073], [7.233, 3.713, 21.924], [3.738, 1.185, 21.731], [5.487, 9.283, 23.74], [10.477, 0.042, 15.828], [7.231, 6.436, 21.731], [7.316, 7.872, 18.287], [7.234, 8.964, 21.921], [2.017, 10.299, 19.706], [10.736, 6.434, 21.727], [8.985, 7.848, 22.211], [7.235, 5.181, 23.315], [3.732, 6.287, 19.658], [2.027, 2.288, 20.044], [10.777, 6.214, 19.68], [5.532, 5.053, 19.757], [9.125, 8.765, 18.324], [1.989, 4.034, 23.737], [3.738, 6.435, 21.729], [5.49, 1.226, 23.689], [7.892, 6.335, 14.928], [8.988, 6.473, 23.681], [3.775, 0.904, 19.539], [5.454, 3.662, 18.305], [10.738, 3.71, 21.922], [5.487, 7.845, 22.212], [1.988, 2.596, 22.21], [10.738, 5.182, 23.31], [1.978, 5.027, 19.88], [7.16, 1.082, 19.639], [9.235, 4.019, 16.28], [5.486, 2.595, 22.214], [7.235, 1.187, 21.729], [3.69, 4.92, 18.082], [2.459, 8.049, 14.501], [10.763, 10.188, 17.933], [0.442, 6.397, 15.134], [6.351, 10.112, 16.633], [5.6, 10.336, 19.413], [7.306, 4.652, 15.7], [8.8, -0.108, 19.486], [10.781, 7.595, 18.22], [1.649, 1.086, 15.648], [5.559, 7.183, 16.449], [5.522, 8.804, 17.739], [4.262, 6.006, 16.478], [3.77, 9.468, 14.66], [3.551, 0.546, 15.823], [9.902, 9.577, 14.034], [8.881, 1.097, 16.042], [10.89, 4.839, 16.103], [5.058, 1.601, 15.32], [0.891, 0.51, 12.744], [9.356, 7.589, 14.724], [7.266, 3.036, 14.693], [5.44, 2.341, 20.067], [8.989, 3.635, 18.384]]}, "run_times": ["melt and quench of 2 cells with the learned potential PET-MAD, 64 runs (168 atoms): 2,771 to 4,837 s each on 4 vCPUs (AMD EPYC, Intel Xeon).", "r²SCAN relaxation, 128 runs (168 atoms): 106 to 725 s each on 16 vCPUs (AMD EPYC, Intel Xeon).", "HSE06 single point, 4 runs (168 atoms): 511 to 561 s each on 16 vCPUs (AMD EPYC)."]}